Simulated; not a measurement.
{"formula": "NaYIn2Br6", "space_group": "R3", "property": "effective masses", "method": {"name": "r²SCAN+rVV10 without spin–orbit coupling or phonons, as the bare bands' conductivity masses, averaged over each edge's carriers at 300 K", "program": "The DFT code and BoltzTraP2 26.3.1", "known_error": "We have no test on bands as narrow as its holes', whose masses depend strongly on the functional, and whose real carriers often hop as small polarons, while in our tests the electrons' masses of 12 semiconductors were 8% off HSE06's."}, "notes": ["A carrier's mass is the harmonic mean over directions.", "The distance to the next band is the least at one k-point, among the states within 0.1 eV of the edge.", "Spin–orbit coupling on its heavy atoms can change the masses markedly.", "Coordinates of k are in the reciprocal axes of the conventional cell.", "The remaining notes are on the crystal's structure and ground state.", "The gap of a halide in r²SCAN+rVV10 is typically 25 to 35% too narrow, by our tests."], "values": {"electron_mass_mₑ": 1.1, "electron_masses_by_direction_mₑ": {"in the ab plane": 1.6, "along c": 0.66}, "electron_density_of_states_mass_mₑ": 1.1, "effective_density_of_conduction_states_at_300_K_per_cm3": 3.1e+19, "conduction_bottom_at": "zone-boundary point k = (0, 0, 1.5)", "distance_to_the_next_conduction_band_eV": 0.28, "hole_mass_mₑ": 3.1, "hole_masses_by_direction_mₑ": {"in the ab plane": 4.4, "along c": 1.9}, "hole_density_of_states_mass_mₑ": 4.1, "effective_density_of_valence_states_at_300_K_per_cm3": 2.1e+20, "valence_top_at": "zone-boundary point k = (0, 0, 1.5)", "distance_to_the_next_valence_band_eV": 0.02}, "structure": {"cell": {"a": 7.841, "c": 18.693}, "sites": [["Na", "3a", 0, 0, 0], ["Y", "3a", 0, 0, 0.4955], ["In", "3a", 0, 0, 0.2714], ["In", "3a", 0, 0, 0.7775], ["Br", "9b", -0.0003, 0.4178, 0.2401], ["Br", "9b", 0.0881, 0.7305, 0.071]], "relaxed_in": "r²SCAN+rVV10", "starting_structure": "a calculated one from the Alexandria database"}, "ground_state": {"method": "r²SCAN+rVV10", "program": "dft", "energy_above_hull_meV_per_atom": 32, "magnetic_order": "none"}, "run_times": {"this_property": ["r²SCAN+rVV10 single point with band energies (10 atoms, 3×3×3 k-mesh, bands at 30 k-points): 23 s on 4 vCPUs (Intel Xeon).", "r²SCAN+rVV10 single point with band energies, 4 runs (10 atoms, 3×3×3 k-mesh): from 14 s (bands at 157 k-points) to 37 s (bands at 320 k-points) on 16 vCPUs (Intel Xeon), summing to 98 s.", "BoltzTraP2, band interpolation and Boltzmann transport (10 atoms, 5 bands, 365 irreducible k-points): 5 s on 4 vCPUs (AMD EPYC).", "Together these used 28 vCPU-minutes."]}}